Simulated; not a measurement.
{"formula": "ZnS", "space_group": "F-43m", "property": "the optical frequencies, with the atoms that move in each", "method": {"name": "lattice dynamics at Γ, starting from the crystal as relaxed in vdW-DF2", "program": "VASP 6.6.1", "run_in": "vdW-DF2", "as_run": ["VASP calculated the vibrations at Γ from displacements in vdW-DF2, for the relaxed crystal."], "in_general": "The harmonic frequencies at the zone centre of the primitive cell are calculated in the ground state's own method and magnetic order, for a metal or an insulator. They leave out the longitudinal shift, anharmonicity and the rest of the zone, so they can't show that a crystal is stable. Against 15 or more crystals' measurements, r²SCAN's and HSE06's highest frequency was typically 2 or 3% off, more if soft. Our DFT code gives the force constants, or VASP the forces on displaced atoms, from which our own scripts take them. The scripts impose the crystal's symmetry and the acoustic sum rule, and find the modes."}, "notes": ["VASP calculated the vibrations at Γ from displacements in vdW-DF2, for the relaxed crystal."], "structure": {"cell": {"a": 5.575}, "sites": [["Zn", "4a", 0, 0, 0], ["S", "4c", 0.25, 0.25, 0.25]], "relaxed_in": "vdW-DF2", "starting_structure": "a measured one from the Crystallography Open Database"}, "values": {"lowest_optical_vibration_at_Γ_in_cm⁻¹": 235, "highest_vibration_at_Γ_without_the_longitudinal_shift_in_cm⁻¹": 235}, "notes_on_the_results": {"notes": ["Optical vibrations at Γ in cm⁻¹: 235 (×3). Its kinetic energy is 67% S and 33% Zn. In a polar crystal these are the transverse frequencies.", "Each element's frequency in cm⁻¹, if one of its atoms moved in every primitive cell, all in step, with the other atoms held, as a root mean square over sites and directions: Zn 135 and S 193. That leaves out the forces between an atom and its own copies, the nearest 3.9 Å away, so an atom that moved alone could be far faster. The root mean square of all the frequencies at Γ, with the three acoustic ones as zero, is 166 cm⁻¹."]}, "run_times": {"this_calculation": ["VASP, vdW-DF2 forces in one displaced cell for Γ phonons, 2 runs (2 atoms, 7×7×7 k-mesh): 18 to 21 s each on 16 vCPUs."]}}